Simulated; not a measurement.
{"formula": "Hg(HF)2(AsF6)2", "space_group": "P-1", "property": "Bader charges", "method": {"name": "r²SCAN+rVV10, with Bader's analysis of the density", "program": "our DFT code", "known_error": "In our tests on over 100 crystals, our DFT code's and VASP's mean charges of an element differed by 0.01 e in the median, and by about 0.3 e at most, in perchlorates, where our DFT code's match a calculation with all the electrons."}, "notes": ["A Bader charge is not an oxidation state: in a salt it's usually smaller, and in an alloy it also counts how the atoms share the space.", "Our own script averages the atoms' charges, and gives any maximum of the density on a bond between two like atoms of a non-metal or metalloid to those atoms.", "The values leave out spin–orbit coupling.", "The remaining notes are on the crystal's structure and ground state.", "The gap of a halide in r²SCAN+rVV10 is typically 25 to 35% too narrow, by our tests.", "With spin–orbit coupling a gap in r²SCAN+rVV10 is usually too narrow, so it needn't be nearer the real one than the gap without."], "caution": "The crystal's structure or ground state is in some doubt; see the notes after the results.", "structure": {"cell": {"a": 4.847, "b": 6.944, "c": 7.449, "alpha": 93.14, "beta": 77.3, "gamma": 77.71}, "sites": [["Hg", "1a", 0, 0, 0], ["As", "2i", 0.3791, 0.3098, 0.258], ["H", "2i", 0.0706, 0.3502, 0.8153], ["F", "2i", 0.0821, 0.4265, 0.1706], ["F", "2i", 0.178, 0.2169, 0.8141], ["F", "2i", 0.1601, 0.3041, 0.4682], ["F", "2i", 0.3128, 0.0793, 0.1813], ["F", "2i", 0.3145, 0.8251, 0.6822], ["F", "2i", 0.3961, 0.7048, 0.9678], ["F", "2i", 0.4471, 0.5328, 0.3147]], "relaxed_in": "r²SCAN+rVV10", "starting_structure": "a measured one from the Crystallography Open Database"}, "values": {"mean_charges_e": {"Hg": 1.46, "As": 3.26, "H": 0.77, "F": -0.68}, "mean_basin_volumes_Å3": {"Hg": 16.7, "As": 5.1, "H": 1.0, "F": 13.9}}, "ground_state": {"method": "r²SCAN+rVV10", "program": "our DFT code", "energy_above_hull_meV_per_atom": 1, "magnetic_order": "none"}, "notes_on_the_results": {"notes": ["The basins leave out 6% of the cell, where the density is under 0.001 electrons per bohr³.", "The remaining notes are on the crystal's structure and ground state.", "The crystal's relaxation moved far from the starting structure.", "Its volume ends 6% smaller than in the measured structure from which it began. The calculation leaves out thermal and zero-point expansion."]}, "run_times": {"this_property": ["Our DFT code, r²SCAN+rVV10 single point with Bader charges (19 atoms, 192 k-points): 18 s on 16 vCPUs (Intel Xeon)."]}}